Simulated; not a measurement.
{"fragment": "CH3CH2C", "formula": "C3H5", "face": "TaSi₂(10-12)", "about": "Part of a network of reactions for the thermal atomic layer deposition of TaSi2 on itself. The slab was cut from the crystal at rev-vdW-DF2's lattice (a = 4.800, c = 6.586 Å), and is 7.6 Å thick, with its lowest 52% of atoms held and Si outermost. In rev-vdW-DF2 it had the lowest surface energy of 24 endings of 6 low-index faces that aren't polar, each in its smallest cell, at chemical potentials midway between those of the film's equilibria with its two neighbouring solids. In rev-vdW-DF2's tests of this slab with Cl, CO and an adatom, a finer k-mesh than the energies' moved an energy of adsorption by up to 0.009 eV (0.6%), a wider cell (where the site was the same) by 0.01 eV (0.7%), and more held layers by 0.06 eV (3.8%), where the percentages are of those energies' mean size.", "method": "Plane-wave PAW DFT. rev-vdW-DF2 made the structures and vibrations, from starts that learned potentials proposed, and r²SCAN+rVV10, optB88-vdW and RPBE are single points on those structures. optB88-vdW is close kin to rev-vdW-DF2, so their agreement shows little, and RPBE has no dispersion, so it binds large fragments too weakly. A star marks what is adsorbed. Each fragment is alone in its cell on a clean face, where a film that grows is crowded and rough. Energies are electronic, with no zero-point energy unless they say so. The slab is Ta27Si60, with its lowest 45 atoms held, in a cell of 1.53 nm² by 25 Å, with a dipole correction. Its k-mesh is 2×2 shifted for structures and 3×3 shifted for energies, which are extrapolated from a Gaussian smearing of 0.2 eV. Each energy had a search for lower electronic states. rev-vdW-DF2's also tested for a magnet, and the other methods have spin only where it found one. Free molecules and solids were relaxed in rev-vdW-DF2 too, in cells and meshes of their own, and each method has one cutoff for them and the slab. Atoms count as bonded within 1.22 times the sum of their covalent radii plus 0.1 Å, and hollows of different stacking aren't told apart. Wavenumbers are with the slab held still, so by the reduced mass the stretch of a bond to one of its atoms is too low, by up to about half where that atom is much the lighter.", "search": "The learned potential PET-MAD relaxed 112 starts, which were made by docking it at random sites. It then tried 64 changes to the lowest. Another learned potential relaxed 144 more starts. DFT relaxed 5 of the proposed structures.", "known_errors": ["Against 9 binding energies of H, O and small molecules on Ru, Rh and Ir, derived from measurements, the mean absolute error was 0.33 eV (29% of the mean size) in rev-vdW-DF2, 0.49 (43%) in r²SCAN+rVV10, 0.33 (29%) in optB88-vdW and 0.29 (25%) in RPBE. In rev-vdW-DF2, all of them were too strong. RPBE's error is mostly that of NH₃ and two alkanes, which it binds too weakly or not at all. In rev-vdW-DF2, 7 differences between them of over 0.2 eV (0.61 on average) were 25% off, and 100% had the right sign. So rev-vdW-DF2 missed our pass mark (0.2 eV and 25%, with differences under 50% off and 85% right in sign). Trends between faces are barely tested. No measured case had a halogen, a precursor or a large ligand, or was on Mo or a compound.", "A random 75 early fragments were searched again, about three times as hard and from another seed. In rev-vdW-DF2 that found a state over 0.1 eV lower (3% of a mean formation energy) in 6 of them, by at most 0.8 eV. The larger ones among them had had about 50 to 65 starts on PET-MAD, where later ones have 112."], "first_starts_that_became_something_else_on_PET-MAD": {"CH3CCH* + H*": 2}, "formation_energy_eV": {"reaction": "3 CH4(g) → CH3CH2C* + 3.5 H2(g)", "rev-vdW-DF2": 1.82, "r²SCAN+rVV10": 2.08, "optB88-vdW": 1.79, "RPBE": 2.82, "range": "1.03 eV, 48% of their mean size (0.29 eV without RPBE)", "signs": "agree"}, "in_rev-vdW-DF2": {"bonded": "C to 2 Si and 1 Ta", "bonds_to_the_slab_Å": {"C1–Si(s)": [1.85, 1.9], "C1–Ta(s)": [2.27]}, "own_bonds_Å": {"C1–C2": 1.53, "C2–H3": 1.11, "C2–H4": 1.11, "C2–C5": 1.53, "C5–H6": 1.1, "C5–H7": 1.1, "C5–H8": 1.1}, "bader_charge_e": -1.65, "bader_charges_e": {"C1": -1.71, "C2": 0.07, "H3": -0.0, "H4": -0.01, "C5": 0.03, "H6": -0.02, "H7": -0.01, "H8": -0.0}, "work_function_eV": {"clean": 4.94, "with_it": 4.78}, "d_band_centre_of_the_bonded_atoms_when_clean_eV": 0.57, "largest_move_of_a_slab_atom_Å": 0.43, "wavenumbers_cm-1": "57 87 154 221 261 383 499 607 775 902 1037 1052 1063 1238 1276 1357 1415 1438 1440 2878 2912 2928 2990 3006", "poses_and_their_eV_above_it_on_the_structures_mesh": [["C to 2 Si and 1 Ta", 0.0], ["C to 2 Si and 1 Ta", 0.06], ["C to 1 Si and 2 Ta", 0.06], ["C to 1 Si and 2 Ta", 0.1]], "structure_Å": "C1 0.00 0.00 0.29; C2 0.51 -0.40 1.67; H3 1.57 -0.72 1.57; H4 -0.04 -1.29 2.02; C5 0.41 0.71 2.72; H6 1.01 1.59 2.42; H7 -0.63 1.04 2.85; H8 0.79 0.37 3.69; Ta(s) -0.14 -1.27 -1.58; Si(s) 0.77 1.38 -0.67; Si(s) -1.89 0.06 0.06"}, "run_times": ["a search for a fragment's poses with the learned potential PET-MAD (95 atoms): 644 s on 16 vCPUs (Intel Xeon).", "relaxations with a learned potential, and not DFT (95 atoms): 25 s on one shared H100.", "rev-vdW-DF2 relaxation of a slab, 6 runs (87 to 95 atoms): 36 to 581 s each on 16 vCPUs (AMD EPYC, Intel Xeon).", "rev-vdW-DF2 single point on a slab, with a search for lower electronic states, 3 runs (87 to 95 atoms): 24 to 328 s each on 16 vCPUs (AMD EPYC).", "r²SCAN+rVV10 single point on a slab, with a search for lower electronic states, 2 runs (87 to 95 atoms): 135 to 650 s each on 16 vCPUs (AMD EPYC, Intel Xeon).", "optB88-vdW single point on a slab, with a search for lower electronic states, 2 runs (87 to 95 atoms): 43 to 260 s each on 16 vCPUs (AMD EPYC, Intel Xeon).", "RPBE single point on a slab, with a search for lower electronic states, 2 runs (87 to 95 atoms): 48 to 69 s each on 16 vCPUs (AMD EPYC, Intel Xeon).", "rev-vdW-DF2 force constants of an adsorbate by finite differences in the DFT code, 2 runs (95 atoms): 603 to 2,250 s each on 16 vCPUs (Intel Xeon)."]}